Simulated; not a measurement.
{"material": "amorphous Zr₅₇Ta₂₇Al₁₆ oxide", "nominal_atomic_percent": {"Al": 5.24, "O": 67.27, "Ta": 8.84, "Zr": 18.66}, "how_its_cells_were_made": "The learned potential PET-MAD-S 1.6 cooled 6 melts of about 100 atoms (starting temperature 4000 to 4300 K) at 89 to 96 K/ps, with its pressure corrected to DFT's, to 45% of their starting temperature, and then to 300 K in a few ps. VASP, in r²SCAN+rVV10 without spin, then relaxed each glass's atoms and volume at 0 K. Springs kept the hot anions from pairing. So fast a quench leaves more disorder than a real glass has, and the composition may really crystallise or unmix.", "cell": "Number 2 of 6. One cell's values scatter about the glass's.", "atoms_in_the_cell": {"Al": 5, "O": 68, "Ta": 9, "Zr": 19}, "structure": {"method": "A learned potential's quench, last relaxed in r²SCAN+rVV10 by our DFT code.", "cubic_cell_side_angstrom": 10.723, "positions_angstrom": {"Al": [[8.2, 0.88, 5.87], [5.45, 10.45, 5.43], [9.5, 4.5, 9.61], [4.53, 7.18, 8.78], [10.69, 1.64, 0.89]], "O": [[10.15, 3.31, 8.37], [2.92, 0.54, 8.98], [6.93, 0.35, 1.25], [5.15, 4.1, 5.93], [9.71, 6.39, 9.73], [1.36, 7.8, 8.25], [4.73, 0.45, 6.96], [3.73, 8.77, 8.25], [7.21, 7.27, 4.49], [4.16, 6.62, 7.02], [4.42, 3.08, 3.42], [6.27, 2.65, 9.68], [0.72, 2.05, 4.03], [9.12, 5.83, 2.11], [10.06, 8.36, 2.48], [8.39, 8.89, 10.38], [4.68, 8.83, 5.26], [9.74, 7.5, 5.14], [5.97, 8.02, 9.45], [1.7, 2.14, 7.04], [2.1, 8.37, 2.84], [0.88, 6.93, 0.7], [2.41, 3.73, 2.33], [4.77, 10.47, 10.5], [5.06, 4.62, 0.89], [1.28, 5.14, 7.54], [5.86, 10.07, 3.56], [1.51, 0.99, 1.87], [7.07, 0.25, 9.38], [0.21, 10.1, 9.23], [6.82, 7.12, 7.0], [5.46, 1.45, 4.93], [3.22, 6.97, 10.07], [7.91, 1.25, 4.08], [9.51, 1.0, 2.08], [10.59, 3.21, 1.87], [3.96, 0.9, 2.28], [7.49, 6.22, 0.19], [1.19, 1.82, 10.33], [9.68, 1.99, 5.57], [8.17, 4.88, 8.39], [2.26, 9.38, 0.07], [7.2, 8.21, 1.87], [7.67, 4.97, 5.65], [0.47, 5.83, 3.64], [9.33, 1.14, 10.29], [0.45, 9.92, 4.53], [8.58, 3.84, 3.39], [4.26, 2.83, 8.1], [4.6, 8.27, 1.49], [8.52, 3.58, 0.08], [4.43, 6.39, 4.02], [7.54, 2.05, 7.02], [2.9, 5.97, 1.87], [2.82, 4.51, 9.51], [6.83, 2.7, 1.67], [8.76, 8.31, 7.99], [1.7, 7.18, 5.38], [1.87, 9.96, 6.8], [7.12, 10.11, 5.94], [10.17, 4.64, 5.61], [6.24, 5.2, 3.05], [3.96, 2.32, 10.59], [5.45, 5.54, 9.01], [2.81, 1.15, 4.88], [2.5, 4.05, 5.17], [9.46, 10.57, 6.8], [0.47, 4.5, 10.37]], "Ta": [[7.58, 1.75, 0.07], [2.78, 7.83, 1.13], [1.94, 9.63, 8.7], [4.65, 3.98, 9.73], [4.32, 4.86, 2.68], [9.54, 2.22, 3.48], [0.49, 8.22, 3.89], [1.25, 5.28, 5.65], [2.56, 1.97, 3.16]], "Zr": [[5.76, 8.12, 3.27], [2.97, 0.69, 0.4], [5.73, 5.89, 5.68], [7.43, 4.69, 1.51], [3.17, 8.26, 6.36], [1.43, 3.05, 8.81], [9.03, 10.23, 8.82], [5.05, 0.97, 8.85], [8.67, 3.62, 6.87], [0.86, 4.97, 1.78], [8.92, 5.73, 4.24], [4.06, 2.47, 6.07], [0.79, 0.85, 5.8], [9.2, 7.46, 0.86], [5.99, 1.34, 2.98], [6.36, 9.29, 0.29], [8.15, 8.4, 6.11], [1.36, 6.23, 9.41], [7.61, 6.79, 8.93]]}}, "density": {"method": "The volume that VASP's r²SCAN+rVV10 gave after the learned potential's quench.", "known_error": "It was 4% from the measured density (root mean square) in 45 oxide glasses and dense films.", "g_per_cm3": 6.17}, "thermal_conductivity": {"method": "Calculated by the harmonic theory of Allen and Feldman, in r²SCAN+rVV10 without spin, by our plane-wave PAW DFT code. That relaxed the cell's atoms again at its volume, to 0.003 eV/Å, and found its force constants by perturbation theory, at 500 eV and Γ. They were interpolated to 4×4×4 wavevectors, with the long-ranged forces of the Born charges. A mode's diffusivity sums its couplings to the others by the heat flux, and we gave that sum's delta function a Gaussian's standard deviation of 1.2 meV, which is four spacings of the lower half of the modes. The modes have Bose–Einstein statistics, and the structure is frozen at every temperature. Anharmonicity, the long free paths of sound waves, any electrons' heat and a film's interfaces are left out.", "known_error": "It usually reads low, and it failed its check on films. For about 55 bulk oxide glasses at room temperature, it gave a median 0.8 of the measured value, and 0.65 to 1.1 for eight in ten. About a quarter of those were measured as diffusivities, which we multiplied by our own heat capacities. For 19 oxide and nitride films the median was 0.8 too, but that range was 0.5 to 1.6, and it predicted the changes between one laboratory's films no better than assuming none. In–Zn and In–Ga–Zn oxides read 0.45 to 0.75, and no oxide of Hf or Zr could be checked. Other temperatures are nearly unchecked, and the cold values can be much lower still, as Si₃N₄'s was at 100 K.", "cautions": ["Some of these results are doubtful; see the notes after them."], "at_300_k_w_per_m_k": 0.972, "along_x_y_and_z_at_300_k_w_per_m_k": [0.96, 0.922, 1.03], "by_temperature_w_per_m_k": {"100 K": 0.472, "150 K": 0.661, "200 K": 0.8, "250 K": 0.9, "300 K": 0.972, "400 K": 1.06, "500 K": 1.11, "600 K": 1.15}, "notes_on_the_results": {"cautions": ["In this cell, some interpolated modes away from Γ are imaginary, and are left out.", "In this cell, halving or doubling the Gaussian changes the value at 100 K by 19%."]}}, "dielectric_response": {"method": "Perturbation theory in r²SCAN+rVV10 by our DFT code, on a shifted 2×2×2 mesh, with the ions' part from the harmonic modes at Γ. One soft mode can dominate that part in a cell.", "known_error": "These weren't themselves checked against measurements. In 356 oxide cells both constants were a median 2% above those of a method in VASP, whose static constant erred by about 25% against measured oxides. That one was 1.6 to 1.8 times too high for five of nine films with much La or Zr, and only 0.4 to 0.6 of the four highest measured constants, those of Nb₂O₅, SrTa₂O₆, LaLuO₃ and a bismuth borate.", "electronic_dielectric_constant": 4.49, "static_dielectric_constant": 21.6, "mean_born_charges_e": {"Al": 3.13, "O": -2.48, "Ta": 5.93, "Zr": 5.25}}, "run_times": ["r²SCAN+rVV10 relaxation, perturbation theory with a field and Allen–Feldman sums in our DFT code (101 atoms): 612 s on 16 vCPUs (AMD EPYC)."]}